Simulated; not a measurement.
{"material": "amorphous SiO₂/largely crystalline HfO₂ with an oxide layer of 50% Nb and 50% Ta", "family": "dipole layers between amorphous silica and largely crystalline hafnia", "design": {"dopant": "Nb", "codopant": "Ta", "share": 50}, "added_cations_1e14_per_cm2": {"Nb": 3.63, "Ta": 3.63}, "method": "Learned potentials made this structure. NEP89 quenched the two films, and PET-MAD relaxed them, and then, with every mass set to 25 u, melted the middle of the stack at 5000 K, held it at 3200 K for 4.5 ps, cooled it to 1400 K in 9 ps and then to 100 K, and relaxed it. r²SCAN at 500 eV (PAW, Γ point, dipole correction) then relaxed it for up to 12 steps, towards 0.12 eV/Å. Atoms tagged 0 stayed where the potentials put them, and those tagged 2 moved as one body. The undoped stacks' and crystalline oxides' values were calculated beforehand in the DFT code, with the same PAW files. A threshold shift is the vacuum step of a blank, which is the same stack with a layer of HfO₂, less this stack's.", "check_against_measurements": "This method missed its check: for six elements, differences between mean shifts were 0.32 V off, where 0.25 was allowed and predicting no change gives 0.44. That supports a large change's direction, and not its size. The other quantities are unchecked. No measured shift was compared for Nb.", "limits": "There is no silicon channel, gate metal or fixed charge, and the layer was put at the interface by hand. The potentials have no explicit long-range electrostatics. PET-MAD's energies favour large dipoles more than r²SCAN's do, so it probably exaggerates differences between layers. The slab's free faces can set its gap. The melt's height is fixed by an assumed volume for each oxide, which the added thickness mostly repeats.", "note": "This is one small glass. Its step scatters from glass to glass by 0.6 to 1.2 V, depending on the layer, so only the mean of many is a prediction. A state's shares are as the DFT code divides it among the atoms, and another division would give other shares.", "zero_of_the_shifts": "The blank only adds HfO₂ to HfO₂, which should shift nothing, yet its vacuum step lies 0.26 ± 0.05 V from that of the stack with no layer, for an unknown cause. So the zero of these shifts is unsure by about that much, and those from the blank were mostly more negative than the measured ones. This layer's mean shift is negative from the blank and positive from the stack with no layer, so the calculation doesn't show which way it moves a threshold.", "threshold_shift_of_all_cells_V": {"mean": -0.201, "standard_error": 0.067, "cells": 128, "mean_from_the_stack_with_no_layer": 0.063}, "r2SCAN": {"vacuum_step_hafnia_less_silica_eV": -1.447, "slab_gap_eV": 3.857, "highest_filled_state_shares": {"O": 0.95, "Si": 0.0, "Hf": 0.05, "Nb": 0.0, "Ta": 0.0}, "lowest_empty_state_shares": {"O": 0.34, "Si": 0.01, "Hf": 0.04, "Nb": 0.44, "Ta": 0.17}, "threshold_shift_V": -0.343, "largest_force_left_eV_per_angstrom": 0.249, "dopants": {"Nb": {"effective_coordination_number": 4.55, "oxygen_bond_angstrom": 1.895, "share_of_its_oxygens_on_Si": 0.41, "share_of_its_oxygens_on_Hf": 0.29}, "Ta": {"effective_coordination_number": 4.79, "oxygen_bond_angstrom": 1.912, "share_of_its_oxygens_on_Si": 0.17, "share_of_its_oxygens_on_Hf": 0.78}}, "Si_O_Si_bridges": 43, "oxygens_on_one_Si": 11, "O_O_bonds": 0}, "structure_from_the_learned_potentials": {"cell_angstrom": [10.5, 10.5, 30.0], "elements": "O O Si O Si O Si O O O O Si O Si O O Si O O O O O O Si O O O O Si O O O Si Si Si O O Si O O Si O Si O O Si Si O O Si O Si Si O Si Si O O O O O O O O O O O Si O O Si Si Hf O O Hf O Hf Hf O O O O O O Hf O Hf O O O O O Hf Hf O Hf Hf O O Hf Hf O O Hf Hf Hf O O Hf O Hf O O O O O O Hf Hf O O O Hf O Hf O O O O O O O O O O O O Hf O O O Hf Hf O O Nb O O O O O O Ta Nb O O O O O Ta Nb O O O O O Nb Ta O Ta O", "tags": "1110001100010010101011111100111101111010010011000101000010111001101101012222221122122222112122221221112112112121112222121212112111211111211211211111111111111111111111111111", "positions_angstrom": [[7.227, 3.422, 10.635], [2.959, 5.842, 10.15], [0.309, 6.315, 10.999], [10.055, 2.446, 9.16], [4.059, 4.326, 6.21], [10.076, 6.903, 8.002], [3.018, 6.743, 11.5], [8.822, 1.442, 12.603], [9.13, 8.247, 6.123], [6.52, 6.773, 7.965], [8.006, 0.011, 6.055], [4.537, 8.939, 10.775], [5.602, 4.932, 6.144], [1.937, 6.441, 5.902], [0.865, 7.439, 9.962], [5.473, 0.71, 6.793], [5.461, 7.561, 13.047], [7.048, 4.171, 8.197], [6.909, 7.027, 12.446], [9.766, 10.467, 7.908], [8.942, 0.306, 10.295], [5.444, 7.922, 9.913], [4.406, 10.224, 9.829], [4.096, 1.269, 9.526], [4.884, 4.361, 9.846], [9.486, 6.735, 11.815], [3.003, 5.303, 5.364], [2.064, 6.485, 7.528], [9.204, 0.012, 11.83], [5.341, 3.478, 12.626], [2.149, 3.452, 9.555], [0.491, 1.973, 16.719], [3.913, 1.186, 6.637], [8.165, 7.676, 11.673], [6.179, 3.493, 9.397], [5.193, 9.004, 12.264], [1.521, 6.392, 12.177], [9.46, 9.825, 6.418], [4.259, 6.538, 12.508], [7.665, 1.368, 8.25], [1.809, 9.397, 6.16], [8.01, 7.779, 10.047], [6.841, 5.403, 7.142], [6.835, 9.361, 8.169], [8.385, 9.19, 12.241], [0.603, 3.33, 10.092], [6.793, 7.977, 9.024], [0.389, 10.054, 5.634], [3.007, 0.001, 5.927], [4.759, 1.953, 12.436], [3.948, 2.685, 5.918], [3.367, 4.539, 9.294], [1.074, 7.456, 8.363], [0.328, 6.162, 5.597], [9.141, 1.09, 8.924], [9.542, 6.713, 6.475], [1.98, 9.688, 15.054], [3.537, 4.511, 7.691], [5.429, 2.081, 9.088], [6.284, 1.294, 12.292], [0.116, 4.878, 10.286], [3.166, 1.264, 8.082], [1.465, 8.93, 7.722], [0.64, 2.591, 11.533], [3.074, 8.288, 11.005], [2.218, 7.992, 5.398], [0.253, 10.412, 12.287], [4.162, 1.719, 15.433], [8.254, 5.712, 6.362], [3.809, 1.782, 11.098], [6.946, 0.243, 7.299], [10.13, 2.58, 12.797], [9.731, 8.703, 24.198], [2.727, 2.206, 22.63], [7.976, 4.61, 24.625], [7.98, 0.795, 23.11], [9.725, 2.208, 22.627], [4.478, 0.795, 23.113], [0.677, 6.411, 14.426], [8.097, 3.408, 20.661], [2.728, 7.453, 22.613], [0.979, 9.847, 24.63], [5.655, 6.376, 18.443], [7.982, 9.852, 24.631], [9.729, 4.926, 22.81], [6.23, 8.704, 24.202], [6.228, 10.18, 22.821], [0.981, 6.041, 23.093], [7.79, 0.95, 20.918], [7.588, 7.708, 16.547], [4.476, 9.851, 24.636], [0.744, 8.839, 20.454], [9.734, 7.454, 22.61], [2.73, 3.459, 24.211], [6.228, 3.462, 24.206], [7.977, 2.166, 24.582], [2.931, 2.376, 20.573], [9.727, 3.46, 24.209], [9.73, 10.18, 22.815], [1.291, 3.586, 20.293], [4.416, 10.315, 18.264], [2.065, 8.24, 16.678], [4.48, 2.164, 24.586], [4.537, 3.634, 20.726], [5.616, 7.346, 16.614], [0.979, 0.794, 23.109], [9.998, 2.491, 20.498], [1.087, 1.149, 21.038], [0.979, 7.405, 24.569], [9.682, 7.523, 20.517], [0.979, 4.604, 24.627], [1.124, 5.113, 18.839], [4.119, 6.34, 20.779], [5.932, 9.054, 18.556], [6.229, 4.927, 22.805], [7.982, 7.411, 24.564], [6.224, 2.206, 22.626], [2.731, 4.924, 22.813], [2.497, 7.658, 20.433], [7.98, 6.044, 23.091], [9.802, 3.984, 19.047], [4.48, 4.608, 24.627], [8.143, 6.038, 20.826], [2.729, 8.702, 24.201], [10.02, 1.163, 19.016], [7.404, 10.07, 19.359], [0.975, 2.161, 24.583], [9.526, 10.5, 15.325], [8.268, 8.768, 20.501], [4.094, 0.48, 16.417], [6.231, 7.457, 22.612], [2.358, 6.884, 15.249], [8.124, 2.279, 16.766], [2.831, 1.275, 18.909], [5.972, 1.111, 18.896], [9.573, 6.441, 18.699], [4.483, 7.41, 24.564], [4.1, 1.411, 13.818], [6.216, 2.302, 20.518], [2.729, 10.178, 22.817], [0.963, 6.226, 20.848], [4.522, 1.101, 21.056], [4.48, 6.043, 23.092], [1.274, 10.457, 19.291], [1.993, 6.991, 18.551], [1.046, 4.468, 14.096], [0.432, 9.963, 14.185], [3.135, 4.568, 18.583], [5.47, 7.683, 14.626], [8.51, 10.017, 17.782], [2.987, 2.829, 15.662], [0.875, 4.684, 16.859], [8.026, 4.945, 17.332], [4.675, 5.144, 19.41], [7.244, 2.986, 12.48], [5.727, 5.31, 16.078], [6.333, 3.995, 19.087], [0.378, 2.047, 14.131], [9.079, 3.79, 12.634], [0.977, 9.743, 17.537], [9.022, 6.58, 16.673], [9.379, 0.971, 16.975], [0.036, 8.238, 13.804], [4.0, 8.475, 17.088], [5.502, 2.499, 15.91], [0.134, 7.473, 16.353], [3.114, 9.344, 19.57], [6.802, 3.82, 16.052], [1.212, 3.308, 15.576], [7.31, 3.725, 14.33], [8.133, 4.842, 19.351], [9.263, 5.796, 15.034]]}, "structure_after_r2SCAN": {"cell_angstrom": [10.5, 10.5, 30.0], "elements": "O O Si O Si O Si O O O O Si O Si O O Si O O O O O O Si O O O O Si O O O Si Si Si O O Si O O Si O Si O O Si Si O O Si O Si Si O Si Si O O O O O O O O O O O Si O O Si Si Hf O O Hf O Hf Hf O O O O O O Hf O Hf O O O O O Hf Hf O Hf Hf O O Hf Hf O O Hf Hf Hf O O Hf O Hf O O O O O O Hf Hf O O O Hf O Hf O O O O O O O O O O O O Hf O O O Hf Hf O O Nb O O O O O O Ta Nb O O O O O Ta Nb O O O O O Nb Ta O Ta O", "tags": "1110001100010010101011111100111101111010010011000101000010111001101101012222221122122222112122221221112112112121112222121212112111211111211211211111111111111111111111111111", "positions_angstrom": [[7.273, 3.311, 10.536], [2.962, 5.796, 10.163], [0.279, 6.281, 10.954], [10.055, 2.446, 9.16], [4.059, 4.326, 6.21], [10.076, 6.903, 8.002], [2.982, 6.681, 11.52], [8.897, 1.419, 12.556], [9.13, 8.247, 6.123], [6.52, 6.773, 7.965], [8.006, 0.011, 6.055], [4.495, 8.898, 10.758], [5.602, 4.932, 6.144], [1.937, 6.441, 5.902], [0.855, 7.427, 9.962], [5.473, 0.71, 6.793], [5.428, 7.55, 13.032], [7.048, 4.171, 8.197], [6.888, 7.034, 12.45], [9.766, 10.467, 7.908], [8.985, 0.264, 10.272], [5.44, 7.908, 9.912], [4.341, 10.174, 9.808], [4.077, 1.232, 9.522], [4.892, 4.321, 9.837], [9.442, 6.671, 11.778], [3.003, 5.303, 5.364], [2.064, 6.485, 7.528], [9.236, -0.001, 11.814], [5.414, 3.369, 12.558], [2.147, 3.422, 9.553], [0.456, 1.543, 16.729], [3.913, 1.186, 6.637], [8.146, 7.677, 11.666], [6.179, 3.447, 9.365], [5.135, 8.979, 12.256], [1.464, 6.282, 12.158], [9.46, 9.825, 6.418], [4.224, 6.506, 12.538], [7.665, 1.368, 8.25], [1.809, 9.397, 6.16], [8.008, 7.775, 10.043], [6.841, 5.403, 7.142], [6.835, 9.361, 8.169], [8.363, 9.19, 12.223], [0.604, 3.303, 10.11], [6.793, 7.977, 9.024], [0.389, 10.054, 5.634], [3.007, 0.001, 5.927], [4.801, 1.857, 12.38], [3.948, 2.685, 5.918], [3.371, 4.5, 9.297], [1.074, 7.456, 8.363], [0.328, 6.162, 5.597], [9.141, 1.09, 8.924], [9.542, 6.713, 6.475], [1.814, 9.227, 15.008], [3.537, 4.511, 7.691], [5.409, 2.039, 9.075], [6.27, 1.141, 12.127], [0.096, 4.852, 10.243], [3.166, 1.264, 8.082], [1.465, 8.93, 7.722], [0.66, 2.623, 11.579], [3.043, 8.221, 11.009], [2.218, 7.992, 5.398], [0.262, 10.172, 12.271], [4.074, 1.613, 15.408], [8.254, 5.712, 6.362], [3.78, 1.733, 11.09], [6.946, 0.243, 7.299], [10.237, 2.744, 12.93], [9.486, 8.123, 24.136], [2.482, 1.626, 22.567], [7.731, 4.03, 24.562], [7.735, 0.216, 23.047], [9.48, 1.628, 22.564], [4.233, 0.216, 23.05], [0.267, 6.073, 14.324], [7.826, 2.842, 20.656], [2.482, 6.874, 22.55], [0.734, 9.268, 24.568], [4.797, 5.757, 17.949], [7.737, 9.272, 24.568], [9.484, 4.346, 22.748], [5.985, 8.125, 24.14], [5.983, 9.6, 22.758], [0.736, 5.461, 23.03], [7.542, 0.376, 20.813], [7.466, 7.325, 16.757], [4.231, 9.271, 24.573], [0.569, 8.27, 20.407], [9.489, 6.874, 22.548], [2.484, 2.879, 24.148], [5.983, 2.882, 24.144], [7.732, 1.586, 24.52], [2.658, 1.91, 20.497], [9.482, 2.88, 24.146], [9.485, 9.6, 22.752], [0.917, 3.022, 20.418], [4.116, 9.912, 18.085], [1.846, 7.7, 16.594], [4.235, 1.584, 24.524], [4.285, 3.097, 20.718], [5.468, 7.129, 16.53], [0.734, 0.215, 23.046], [9.706, 1.863, 20.46], [0.823, 0.554, 20.978], [0.734, 6.825, 24.506], [9.494, 6.995, 20.494], [0.734, 4.024, 24.564], [0.826, 4.533, 18.894], [3.94, 5.796, 20.667], [5.666, 8.557, 18.297], [5.984, 4.347, 22.742], [7.737, 6.832, 24.502], [5.979, 1.627, 22.563], [2.486, 4.344, 22.75], [2.315, 7.118, 20.336], [7.735, 5.465, 23.028], [9.539, 3.358, 18.992], [4.235, 4.028, 24.564], [7.933, 5.53, 20.806], [2.484, 8.123, 24.138], [9.835, 0.602, 18.915], [7.12, 9.594, 19.173], [0.73, 1.581, 24.521], [9.391, 10.246, 15.261], [8.116, 8.221, 20.112], [3.953, 0.32, 16.322], [5.986, 6.877, 22.55], [1.995, 6.337, 15.124], [8.065, 2.054, 16.746], [2.575, 0.742, 18.856], [5.672, 0.626, 18.833], [9.463, 5.862, 18.728], [4.238, 6.831, 24.502], [4.168, 1.359, 13.802], [5.921, 1.777, 20.486], [2.484, 9.599, 22.754], [0.766, 5.669, 20.784], [4.247, 0.571, 20.995], [4.234, 5.463, 23.029], [1.063, 9.893, 19.243], [1.853, 6.363, 18.49], [0.553, 4.003, 13.937], [0.303, 9.666, 14.146], [2.742, 3.711, 18.751], [5.431, 7.696, 14.617], [8.126, 9.786, 17.56], [2.818, 2.66, 15.579], [0.531, 4.284, 16.836], [7.73, 4.578, 17.448], [4.325, 4.578, 19.275], [7.295, 2.818, 12.368], [5.921, 5.209, 15.661], [6.062, 3.628, 19.137], [0.303, 1.704, 14.135], [8.988, 3.762, 12.562], [0.79, 9.178, 17.483], [8.829, 6.127, 16.747], [9.196, 0.659, 16.911], [-0.242, 7.948, 13.83], [3.735, 8.198, 16.857], [5.274, 2.48, 16.09], [-0.121, 7.034, 16.289], [2.921, 8.785, 19.448], [6.738, 3.608, 15.924], [1.002, 2.905, 15.595], [7.343, 3.021, 14.337], [7.927, 4.287, 19.39], [8.915, 5.339, 15.079]]}, "run_times": ["melt and quench of 2 cells with the learned potential PET-MAD, 64 runs (172 atoms): 2,566 to 5,999 s each on 4 vCPUs (AMD EPYC, Intel Xeon).", "r²SCAN relaxation, 128 runs (172 atoms): 135 to 1,030 s each on 16 vCPUs (AMD EPYC, Intel Xeon).", "HSE06 single point, 4 runs (172 atoms): 442 to 1,088 s each on 16 vCPUs (AMD EPYC, Intel Xeon)."]}